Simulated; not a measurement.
{"formula": "CdZnSi2As4", "space_group": "I-4", "property": "dielectric response", "method": {"name": "r²SCAN perturbation theory, at 0 K", "program": "dft", "known_error": "In our tests against measurements, in r²SCAN, electronic permittivities of main-group and closed-shell compounds were typically 4% too high (65 crystals), and static ones under 20 were 4% off (85, mostly measured at room temperature)."}, "notes": ["In our tests on crystals that have gaps under 1.5 eV and no Pb or Bi, the electronic permittivity was up to 40% off.", "The indices and the reflectance, at normal incidence, hold well below the gap and above the vibrations, and the polarisability is by Clausius and Mossotti's relation. A single permittivity is a mean over directions, and the single index and the reflectance follow from the mean electronic permittivity. The principal indices are listed lowest first, and the birefringence is their spread.", "Tensors have x along a and y in the plane of a and b, and a Born tensor is that of the atom at its site's listed position, with a row for each direction of the field. An element's sites are numbered in the structure's order.", "The listed frequencies are harmonic, at Γ and transverse, with each degenerate set given once. Stability away from Γ wasn't calculated.", "The static permittivity is for a cell that keeps its shape, so it leaves out any part from a piezoelectric strain.", "The remaining notes are on the crystal's structure and ground state.", "The gap in r²SCAN is typically 20 to 30% too narrow, by our tests."], "caution": "Some of these results are doubtful; see the notes after them.", "values": {"static_permittivity": 13.3, "electronic_permittivity": 11.3, "ionic_permittivity": 2.05, "refractive_index": 3.36, "principal_refractive_indices": [3.355, 3.355, 3.371], "birefringence": 0.016, "reflectance_below_the_gap": 0.293, "electronic_polarisability_Å3_per_formula_unit": 33.6, "static_permittivity_tensor": [[13.4, 0, 0], [0, 13.4, 0], [0, 0, 13.1]], "electronic_permittivity_tensor": [[11.3, 0, 0], [0, 11.3, 0], [0, 0, 11.4]], "born_charges_e": [{"site": "Cd", "mean": 1.95, "tensor": [[2.05, 0.06, 0], [-0.06, 2.05, 0], [0, 0, 1.77]]}, {"site": "Zn", "mean": 2.01, "tensor": [[2.23, -0.01, 0], [0.01, 2.23, 0], [0, 0, 1.58]]}, {"site": "Si1", "mean": 1.9, "tensor": [[1.75, -0.22, 0], [0.22, 1.75, 0], [0, 0, 2.2]]}, {"site": "Si2", "mean": 2.02, "tensor": [[2.05, 0.15, 0], [-0.15, 2.05, 0], [0, 0, 1.94]]}, {"site": "As", "mean": -1.97, "tensor": [[-1.98, 0.12, 0], [0.11, -2.06, -0.17], [-0.01, -0.07, -1.87]]}], "infrared_active_frequencies_cm-1": [63, 86, 107, 127, 189, 212, 218, 226, 364, 368, 389, 394], "permittivity_that_each_adds": [0.04, 0.04, 0.03, 0.27, 0.37, 0.26, 0.21, 0.03, 0.21, 0.03, 0.49, 0.07], "other_optical_frequencies_cm-1": [191, 198, 222], "highest_polar_longitudinal_frequency_cm-1": 402}, "structure": {"cell": {"a": 5.754, "c": 10.965}, "sites": [["Cd", "2a", 0, 0, 0], ["Zn", "2c", 0, 0.5, 0.25], ["Si", "2b", 0, 0, 0.5], ["Si", "2d", 0, 0.5, 0.75], ["As", "8g", 0.2232, 0.2391, 0.63]], "relaxed_in": "r²SCAN", "starting_structure": "a calculated one from the Open Quantum Materials Database"}, "ground_state": {"method": "r²SCAN", "program": "dft", "energy_above_hull_meV_per_atom": 12, "magnetic_order": "none"}, "notes_on_the_results": {"notes": ["The k-mesh may be coarse for the vibrations. It wasn't refined further, since a small error in their forces would change the static permittivity by under 4%.", "The least direct gap is only 1.30 eV in r²SCAN, whose gaps are usually too narrow, so the electronic permittivity and the figures that follow from it may be too large. In our tests r²SCAN's ε∞ was 7% above measurement in GaAs, but 29% in Cu₂O, whose band edge has d states.", "Of the 2.05 that the ions add to the mean permittivity, 0.49 comes from the vibration at 389 cm⁻¹ (kinetic energy 80% Si and 20% As), 0.37 from that at 189 cm⁻¹ (50% As, 25% Cd and 18% Zn) and 0.27 from that at 127 cm⁻¹ (58% As, 17% Zn and 16% Si). The polar vibrations' mean frequency, weighted by what each adds and taken over inverse squares, is 207 cm⁻¹. That leaves out those under 107 cm⁻¹, which together add only 0.08.", "The lowest optical vibration's kinetic energy is 39% As, 36% Cd and 22% Zn, and the highest one's 88% Si and 12% As."]}, "run_times": {"this_property": ["r²SCAN DFPT Γ-point phonons, permittivity and Born charges with their ground state (8 atoms, 128 k-points, 9×9×9 k-mesh for the density and further k-points of its own for the field's response): 2.8 min on 16 vCPUs (Intel Xeon)."]}}